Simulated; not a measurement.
{"formula": "C15H12N4O4", "space_group": "P-1", "property": "Bader charges", "method": {"name": "r²SCAN+rVV10, with Bader's analysis of the density", "program": "our DFT code", "known_error": "In our tests on over 100 crystals, our DFT code's and VASP's mean charges of an element differed by 0.01 e in the median, and by about 0.3 e at most, in perchlorates, where our DFT code's match a calculation with all the electrons."}, "notes": ["Sites are numbered by element in the order of the structure's list, and are given only where an element's atoms differ by 0.05 e or more.", "A Bader charge is not an oxidation state: in a salt it's usually smaller, and in an alloy it also counts how the atoms share the space.", "Our own script averages the atoms' charges, and gives any maximum of the density on a bond between two like atoms of a non-metal or metalloid to those atoms.", "The remaining notes are on the crystal's structure and ground state.", "In a crystal of molecules, the gap in r²SCAN+rVV10 was typically 35 to 45% narrower than by G₀W₀ in our tests."], "structure": {"cell": {"a": 7.778, "b": 8.24, "c": 10.601, "alpha": 102.2, "beta": 92.69, "gamma": 105.77}, "sites": [["C", "2i", -0.0028, 0.0826, 0.1976], ["C", "2i", 0.0358, 0.383, 0.2962], ["C", "2i", 0.0974, 0.7039, 0.3803], ["C", "2i", 0.0979, 0.2365, 0.279], ["C", "2i", 0.1293, 0.6338, 0.7721], ["C", "2i", 0.1387, 0.5497, 0.3835], ["C", "2i", 0.1943, 0.8559, 0.4675], ["C", "2i", 0.2256, 0.7915, 0.8508], ["C", "2i", 0.2428, 0.3426, 0.0139], ["C", "2i", 0.2797, 0.5585, 0.4738], ["C", "2i", 0.341, 0.5124, 0.1083], ["C", "2i", 0.3632, 0.8146, 0.1821], ["C", "2i", 0.3704, 0.7172, 0.5551], ["C", "2i", 0.4242, 0.3102, 0.722], ["C", "2i", 0.4858, 0.5267, 0.1903], ["H", "2i", -0.0086, 0.708, 0.3124], ["H", "2i", 0.0406, 0.9663, 0.1776], ["H", "2i", 0.1642, 0.9777, 0.4693], ["H", "2i", 0.1837, 0.5247, 0.7614], ["H", "2i", 0.1577, 0.6322, 0.0542], ["H", "2i", 0.2256, 0.2398, 0.3259], ["H", "2i", 0.2338, 0.0552, 0.9271], ["H", "2i", 0.3143, 0.4441, 0.4869], ["H", "2i", 0.356, 0.8136, 0.9034], ["H", "2i", 0.4335, 0.0556, 0.6688], ["H", "2i", 0.4793, 0.7282, 0.6274], ["H", "2i", 0.469, 0.586, 0.8106], ["O", "2i", 0.0971, 0.3327, 0.9544], ["O", "2i", 0.2944, 0.2837, 0.6408], ["O", "2i", 0.3237, 0.2275, 0.0062], ["O", "2i", 0.3145, 0.9419, 0.1744], ["N", "2i", 0.1608, 0.9281, 0.8642], ["N", "2i", 0.2775, 0.6504, 0.107], ["N", "2i", 0.3286, 0.8634, 0.5537], ["N", "2i", 0.4937, 0.1759, 0.7337]], "relaxed_in": "r²SCAN+rVV10", "starting_structure": "a measured one from the Crystallography Open Database"}, "values": {"mean_charges_e": {"C": 0.52, "H": 0.22, "O": -1.25, "N": -1.34}, "charges_of_unlike_sites_e": {"C1": 0.51, "C2": 0.0, "C3": -0.02, "C4": 0.01, "C5": 0.01, "C6": -0.01, "C7": 0.55, "C8": 0.51, "C9": 1.8, "C10": -0.03, "C11": 0.43, "C12": 1.99, "C13": 0.56, "C14": 1.44, "C15": 0.01, "H1": 0.12, "H2": 0.19, "H3": 0.09, "H4": 0.12, "H5": 0.52, "H6": 0.09, "H7": 0.59, "H8": 0.11, "H9": 0.14, "H10": 0.53, "H11": 0.06, "H12": 0.09, "N1": -1.38, "N2": -1.34, "N3": -1.31, "N4": -1.35}, "mean_basin_volumes_Å3": {"C": 8.8, "H": 4.9, "O": 18.1, "N": 13.5}}, "ground_state": {"method": "r²SCAN+rVV10", "program": "our DFT code", "energy_above_hull_meV_per_atom": 197, "magnetic_order": "none"}, "notes_on_the_results": {"notes": ["The remaining notes are on the crystal's structure and ground state.", "Its volume ends 5% smaller than in the measured structure from which it began. The calculation leaves out thermal and zero-point expansion."]}, "run_times": {"this_property": ["Our DFT code, r²SCAN+rVV10 single point with Bader charges (70 atoms, 75 k-points): 49 s on 16 vCPUs (AMD EPYC)."]}}